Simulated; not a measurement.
{"formula": "KAgNpBr6", "space_group": "P-31c", "property": "relaxed structure and formation energy", "method": {"name": "r²SCAN+rVV10", "program": "dft", "known_error": "On compounds of Pa to Cm in our tests, with or without rVV10, it missed over 50 measured formation enthalpies by 0.07 to 0.08 eV per atom and 147 volumes by 2.2% on average."}, "notes": ["A learned potential took the relaxation's first steps, and DFT finished it. No distortion of lower symmetry was looked for, except any that an order of spins or orbitals brings, so the crystal may be unstable against one.", "The values with spin–orbit coupling rest on a further run, with no atom moved and the spins started along c. All the others leave it out. With Pa to Cm we haven't tested the coupling's effect on the formation energy against measurement, and it can differ much between functionals and between programs.", "The hull is built from a list of measured and predicted phases of these elements, in the same method. Most of those were relaxed by a learned potential and then loosely by DFT, which in a few left the potential's cell as it was.", "In our tests the cohesive energies of 22 transition metals missed by 0.4 eV per atom on average, and a compound carries its elements' errors in proportion.", "In our tests the cohesive energies of Th to Cm missed by up to 1 eV per atom.", "The formation energy is relative to bcc K, fcc Ag, α-Np and solid Br₂.", "Our list of phases has no other structure of this formula, so none was compared.", "A partly filled 5f shell has several states in r²SCAN, and a calculation can end in one that is up to 0.1 eV per atom above the lowest, with another gap and another ranking of the magnetic orders.", "The moments on neptunium are the spins alone, without the orbital moment, which opposes the spin and is usually as large or larger. The real moments on neptunium, and their order, may be quite different, or they may vanish.", "Neptunium has no stable isotope, so this crystal is radioactive.", "r²SCAN+rVV10 can choose the wrong magnetic order, or give one to a crystal that really has none."], "caution": "Some of these results are doubtful; see the notes after them.", "values": {"formation_energy_eV_per_atom": -1.447, "energy_above_hull_meV_per_atom": 26, "cohesive_energy_eV_per_atom": 3.44, "band_gap_eV": 1.18, "gap_is_direct": true, "least_direct_gap_eV": 1.18, "density_g_per_cm3": 4.6, "volume_Å3_per_atom": 34.62, "magnetic_order": "ferromagnetic", "kind_of_order_is_decided_in_this_method": false, "net_moment_μB_per_formula_unit": 3.0, "formation_energy_with_spin_orbit_eV_per_atom": -1.442, "band_gap_with_spin_orbit_eV": 1.18, "dimensions_of_bonding": 3, "is_polar": false, "nearest_neighbours_Å": {"Np–Br": 2.77, "Ag–Br": 2.86, "K–Br": 3.2}, "neighbours": {"K": "6 Br at 3.20 Å [KBr₆ octahedron]", "Ag": "6 Br at 2.86 Å [AgBr₆ octahedron, angles 84 to 96°]", "Np": "6 Br at 2.77 Å [NpBr₆ octahedron, angles 87 to 96°]", "Br": "1 Np at 2.77 Å, 1 Ag at 2.86 Å and 1 K at 3.20 Å"}, "lowest_mixture_of_other_formulas": [{"formula": "Ag2NpBr6", "space_group": "R-3", "share_of_atoms": 0.5, "formation_energy_eV_per_atom": -1.099, "structure_is_from": "Alexandria"}, {"formula": "K2NpBr6", "space_group": "P2_1/c", "share_of_atoms": 0.5, "formation_energy_eV_per_atom": -1.847, "structure_is_from": "Alexandria"}], "energy_above_that_mixture_meV_per_atom": 26}, "structure": {"cell": {"a": 7.177, "c": 13.969}, "sites": [["K", "2b", 0, 0, 0], ["Ag", "2c", "1/3", "2/3", 0.25], ["Np", "2d", "2/3", "1/3", 0.25], ["Br", "12i", 0.0096, 0.3676, 0.6331]], "relaxed_in": "r²SCAN+rVV10", "before_relaxation": {"source": "a calculated one from the Alexandria database", "space_group": "P-31c", "cell": {"a": 7.296, "c": 14.747}, "sites": [["K", "2b", 0, 0, 0], ["Ag", "2c", "1/3", "2/3", 0.25], ["Np", "2d", "2/3", "1/3", 0.25], ["Br", "12i", 0.0136, 0.3684, 0.6392]]}}, "notes_on_the_results": {"notes": ["Through its 6 Br, Ag shares edges with 3 Np. Through its 6 Br, Np shares edges with 3 Ag. That count leaves out K.", "The magnetic order is undecided, since the lowest states are too close to rank with confidence.", "The magnetic order is in doubt, since the runs that ranked the orders may have filled the orbitals differently.", "The band gap is direct, at Γ. Both edges of the gap belong to the majority spin. r²SCAN puts the filled 5f levels of neptunium too high and the empty ones too low, so the real gap may be much wider than r²SCAN's, as it was by 1.5 to 2 eV in our tests of three dioxides."]}, "run_times": {"relaxation_and_ground_state": ["The learned potential PET-OMat, first guess at the structure, which DFT may not use (18 atoms): 10 s on 4 vCPUs (AMD EPYC).", "r²SCAN+rVV10 single point, 9 runs (spin-polarised): from 27 s (18 atoms, 32 k-points, light settings) to 3.8 min (36 atoms, 45 k-points) on 16 vCPUs, summing to 12 min.", "r²SCAN+rVV10 single point (18 atoms, 32 k-points, light settings): 59 s on 4 vCPUs (Intel Xeon).", "r²SCAN+rVV10 single point, 2 runs (36 atoms, 45 k-points, spin-polarised): 6.3 to 8.2 min each on 32 vCPUs (Intel Xeon).", "r²SCAN+rVV10 relaxation, 3 runs (spin-polarised): from 2.9 min to 5.4 min (both of those: 36 atoms, 8 k-points, 2 steps) on 16 vCPUs (Intel Xeon), summing to 13 min.", "r²SCAN+rVV10 single point with band energies, 3 runs (18 atoms, spin-polarised): from 74 s (12 k-points, bands at 12 k-points) to 92 s (75 k-points, bands at 29 k-points) on 16 vCPUs (Intel Xeon), summing to 4.1 min.", "r²SCAN+rVV10+SOC single point with band energies (18 atoms, 12 k-points, bands at 12 k-points): 3.4 min on 16 vCPUs (Intel Xeon).", "Together these used 16 vCPU-hours."]}}